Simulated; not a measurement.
{"formula": "Ca2PaNpO8", "space_group": "P2/m", "property": "spin–orbit splittings at the band edges", "method": {"name": "r²SCAN with spin–orbit coupling", "program": "dft", "known_error": "In our tests on 11 semiconductors with no atom heavier than tellurium, r²SCAN's split-off energies were typically 5% under the measured ones (in Carrier and Wei, arXiv:cond-mat/0403409), while its gaps are usually too narrow, and its spin splittings have had only one test against measurement (Sakano et al., arXiv:1205.3005)."}, "notes": ["The bands, and so the gap, were made self-consistent with spin–orbit coupling, with no atom moved.", "The crystal has an inversion, which with time reversal keeps every level twofold, so no band's spins are split.", "Coordinates of k are in the reciprocal axes of the conventional cell.", "The remaining notes are on the crystal's structure and ground state.", "Few compounds of Pa have been made, so a missing competing phase is likelier than usual.", "Where empty 5f levels set the gap, that in r²SCAN can be far narrower than a hybrid functional's, and we haven't tested it against measurement.", "With spin–orbit coupling a gap in r²SCAN is usually too narrow, so it needn't be nearer the real one than the gap without."], "structure": {"cell": {"a": 3.841, "b": 7.4, "c": 5.445, "beta": 95.89}, "sites": [["Ca", "2i", 0, 0.2506, 0], ["Pa", "1g", 0.5, 0, 0.5], ["Np", "1h", 0.5, 0.5, 0.5], ["O", "2m", 0.0343, 0, 0.266], ["O", "2n", 0.069, 0.5, 0.2801], ["O", "4o", 0.4509, 0.2685, 0.7222]], "relaxed_in": "r²SCAN", "starting_structure": "a calculated one from the Alexandria database"}, "values": {"r²SCAN_gap_without_the_coupling_eV": 1.08, "r²SCAN_gap_with_the_coupling_eV": 0.97, "valence_top_at": "zone-boundary point k = (0.5, 0, −0.5)", "conduction_bottom_at": "zone-boundary point k = (0.5, 0.5, −0.5)", "valence_spin_splitting_meV": 0, "valence_spin_splitting_coefficient_α_eV_Å": 0, "conduction_spin_splitting_meV": 0, "conduction_spin_splitting_coefficient_α_eV_Å": 0}, "ground_state": {"method": "r²SCAN", "program": "dft", "energy_above_hull_meV_per_atom": 64, "magnetic_order": "none"}, "notes_on_the_results": {"notes": ["Without the coupling, neither edge is a threefold level that lies clear of the other bands, so no split-off energy is given."]}, "run_times": {"this_property": ["r²SCAN+SOC single point with band energies (12 atoms, 60 k-points, with a search for the band edges over many further k-points): 88 s on 16 vCPUs (AMD EPYC)."]}}